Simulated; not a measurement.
{"material": "amorphous Ti₀.₇Ca₀.₃O₁.₇ on 4H-SiC", "family": "amorphous insulators on GaN and silicon carbide", "design": {"channel": "4H-SiC", "host": "Ti", "guest": "Ca", "share": 0.3, "nitrogen": 0}, "what": "band alignment of amorphous Ti₀.₇Ca₀.₃O₁.₇ on 4H-SiC(0001)", "method": "The line-up is the mean of 10 stacks in r²SCAN, and the insulator's edges are the median of 6 vibrating cells in dielectric-dependent PBE0. All were quenched with the learned potential PET-MAD. The channel's edges are HSE06's, with spin–orbit coupling. The code is our DFT code, but for the channel's lattice and spin–orbit shift and the permittivity, which are VASP's. The interfaces are abrupt, with no interlayer. A stack has a gap if r²SCAN gives it over 0.3 eV at its one k-point. The others are averaged in, and the barriers are unsound if they are the majority. VASP is version 6.6.1, in our patched build r9 for the channel, and our patched build r10 for the permittivity. Stacks and cells of the glass are tested by their structures, with limits of our own, and those that fail are left out of the means. A stack fails if no chain of bonds leads through its insulator, if it holds a molecule of N₂, or if it partly crystallised. A cell of the glass fails for either of the last two reasons, and also counts as partly crystallised if neighbouring cations' bond-order vectors q₆ overlap by over 0.5 on average. One with a bond between two anions is also run in r²SCAN on 2×2×2 k-points, and fails unless it has a gap of at least 0.5 eV there. Any that fail several tests are counted under only one. The method's own check against measurements was made without these tests. In 1 of the 6 cells of the glass that count, the relaxation stopped with a force of over 0.1 eV/Å left. The largest is 0.21 eV/Å. In 4 of the 6 cells of the glass that count, the conduction edge passes over a different number of empty levels in the snapshot than at rest, so its shift with the vibrations is partly a change of level. PET-MAD gives forces in two ways, as the gradient of its energy and by a quicker direct prediction, which needn't agree with it. The glass alone was quenched with the gradient. The stacks, and the glasses in the method's own check against measurements, were quenched with the direct forces. On average, the middles of the stacks' films are 85% as dense as the glass. The optical permittivity is from r²SCAN in VASP.", "check_against_measurements": {"summary": "Barriers for holes were compared with 18 photoemission values from three groups, mostly of simple oxides on GaN. A change of insulator within one group's values was 0.63 eV off, against 1.03 eV for predicting no change, but among the metal oxides alone it was hardly better than predicting no change. Barriers for electrons failed the same check (1.6 eV off, no better than no change), and oxynitrides, the interface's own dipole and the other properties are unchecked.", "properties": {"barrier for holes": {"bar": "missed, with an error in a change of 0.63 eV, where 0.5 was allowed and predicting no change gives 1.03", "least_change_taken_as_resolved": "0.65 eV"}}, "failed": {"barrier for electrons": "an error in a change of 1.63 eV, against a bar of 0.50 and 1.60 for predicting no change"}}, "known_limit": "Against 12 measured cases on GaN and SiC, ten of this method's conduction edges were within about 0.8 eV, as often high as low. MgO's was about 3 eV too low, and that of an oxide of Al and Ti 1.5 eV too high. So a change in the barrier for electrons between insulators was no better than predicting none.", "caveats": ["By our own rule, a cell is partly crystallised if its cations' strongest Bragg peak is over half a perfect crystal's. Glassy ones have 0.15 to 0.4 of it, and some lie between.", "The hybrid's gaps of these glasses can miss those of real films by about 2 eV either way. Silica's is 9.9 eV against a measured 8.9 (Afanas'ev and Stesmans, 2000), and MgO's barriers on GaN are 2.3 eV for holes and 0.1 for electrons, against a measured 1.2 and 2.8 (Supardan and colleagues, 2019)."], "percent_of_stacks_with_a_gap": 100.0, "channel_gap_ev": 3.137, "values": {"electron_barrier_ev": -0.352, "hole_barrier_ev": 2.212, "insulator_gap_ev": 4.997, "density_g_cm3": 3.287, "optical_permittivity": 4.144}, "standard_errors_of_sampling": {"electron_barrier_ev": 0.096, "hole_barrier_ev": 0.091, "insulator_gap_ev": 0.112, "density_g_cm3": 0.025, "optical_permittivity": 0.055}, "tests_of_the_structures": {"stacks": {"calculated": 10, "passed": 10}, "cells_of_the_glass": {"calculated": 6, "passed": 6}}, "definitions": "The barrier for holes is the channel's valence edge less the insulator's, and that for electrons is the insulator's conduction edge less the channel's. By our own rule, the glass's valence edge passes over one filled level for every 20 anions, which in oxides usually puts it 0.2 to 0.7 eV under the highest, and with nitrogen can put it further. Its conduction edge passes over up to as many empty levels that are spread over fewer than ten atoms.", "run_times": ["r²SCAN and HSE06 on the channel's crystal in our DFT code (8 atoms): 8 s on 16 vCPUs (Intel Xeon).", "melt and quench of the insulator on the channel with PET-MAD, 10 runs (280 atoms): 1,020 to 1,749 s each on 16 vCPUs (AMD EPYC, Intel Xeon).", "r²SCAN relaxation of the stack in our DFT code, 10 runs (376 atoms): 242 to 512 s each on 16 vCPUs (Intel Xeon).", "melt, quench and vibrations of the glass with PET-MAD, on its energy's gradient, 6 runs (108 atoms): 2,943 to 4,393 s each on 4 vCPUs (AMD EPYC).", "r²SCAN relaxation of the glass in our DFT code, 6 runs (108 atoms): 282 to 635 s each on 16 vCPUs (AMD EPYC, Intel Xeon).", "levels of the glass in our DFT code, once with HSE06 and twice with dielectric-dependent PBE0, 6 runs (108 atoms): 294 to 841 s each on 16 vCPUs (AMD EPYC, Intel Xeon)."]}